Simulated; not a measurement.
{"formula": "KIO4", "space_group": "I4_1/a", "property": "relaxed structure and ground state", "method": {"name": "r²SCAN", "program": "dft", "spin_orbit_shift_from": {"band gap": "r²SCAN+SOC", "formation energy": "r²SCAN+SOC"}, "in_general": "The crystal is relaxed with density functional theory in a plane-wave PAW code, using r²SCAN, a meta-GGA functional, with spin. DFT starts from a learned potential's guess (PET-MAD or PET-OMat) where that lies near the starting structure, and from the starting structure too where the guess goes far. A few collinear magnetic orders are tried wherever a moment survives, and the relaxation keeps the starting symmetry unless such an order lowers it. All this is at 0 K, for perfectly ordered crystals, without zero-point energy, spin–orbit coupling, a Hubbard U or long-range dispersion forces."}, "values": {"volume_Å3_per_atom": 17.16, "density_g_per_cm3": 3.71, "formation_energy_eV_per_atom": -0.755, "cohesive_energy_eV_per_atom": 3.0, "band_gap_eV": 3.14, "least_direct_gap_eV": 3.15, "formation_energy_with_spin_orbit_eV_per_atom": -0.742, "band_gap_with_spin_orbit_eV": 3.14, "magnetic_order": "none"}, "structure": {"origin_choice": 2, "cell": {"a": 5.745, "c": 12.479}, "sites": [["K", "4a", 0, 0.25, 0.125], ["I", "4b", 0, 0.25, 0.625], ["O", "16f", 0.1334, 0.0313, 0.7046]], "relaxed_in": "r²SCAN", "starting_structure": "a calculated one from the Materials Project", "before_relaxation": {"space_group": "I4_1/a", "origin_choice": 2, "cell": {"a": 5.732, "c": 12.448}, "sites": [["K", "4a", 0, 0.25, 0.125], ["I", "4b", 0, 0.25, 0.625], ["O", "16f", 0.1337, 0.0309, 0.7048]]}}, "notes_on_the_results": {"notes": ["Relaxed KIO₄: space group I4_1/a, 12 atoms in the primitive cell, 17.16 Å³ per atom, 3.71 g/cm³", "Neighbours: K has 8 O (4 at 2.78 and 4 at 2.83 Å) [KO₈ triangular dodecahedron]. I has 4 O at 1.78 Å [IO₄ tetrahedron]. O has 1 I at 1.78 Å and 2 K at 2.78 and 2.83 Å.", "Formation energy: −0.755 eV per atom, from bcc K (space group Im-3m), solid I₂ (space group Cmce) and O₂ molecules.", "Magnetism: no moments survive from a start with parallel spins.", "Band gap (r²SCAN): 3.14 eV, indirect, from a point near k = (0.14, 0.19, 0.07) to Γ. At their nearest, the two edges' k-points lie 0.26 Å⁻¹ apart. The least direct gap is 3.15 eV, at Γ. Here k is in the reciprocal axes of the conventional cell.", "Band gap in r²SCAN, with spin–orbit coupling: 3.14 eV, against 3.14 eV without it. With it the least direct gap is 3.16 eV.", "In r²SCAN the coupling raises the formation energy by 0.013 eV per atom, to −0.742."]}, "run_times": {"this_calculation": ["r²SCAN single point, 3 runs (12 atoms): from 5 s (32 k-points) to 28 s (4×4×4 k-mesh, spin-polarised) on 4 vCPUs (Intel Xeon), summing to 44 s.", "r²SCAN relaxation (12 atoms, 4×4×4 k-mesh, 6 steps): 40 s on 4 vCPUs (Intel Xeon).", "r²SCAN single point with band energies, 2 runs (12 atoms, 4×4×4 k-mesh): 7 s (bands at 13 k-points) and 13 s (bands at 63 k-points) on 4 vCPUs (Intel Xeon).", "r²SCAN+SOC single point with band energies (12 atoms, 32 k-points, bands at 11 k-points): 10 s on 16 vCPUs (AMD EPYC).", "Together these used 9.6 vCPU-minutes."]}}